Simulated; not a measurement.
{"formula": "Eu2Pd2In", "space_group": "C2/c", "property": "relaxed structure and formation energy", "method": {"name": "r²SCAN", "program": "dft", "known_error": "On alloys and other crystals with few anions or none in our tests, it missed measured formation enthalpies by 0.05 eV per atom and volumes by 1.5% on average. Its competing phases and elements may have used one too. Put on one zero, their energies agreed within 0.13 meV per atom in nine of ten, but about one magnetic run in fifty ended in another state."}, "notes": ["A learned potential took the relaxation's first steps, and DFT finished it. No distortion of lower symmetry was looked for, except any that an order of spins or orbitals brings, so the crystal may be unstable against one.", "The hull is built from a list of measured and predicted phases of these elements, in the same method. Most of those were relaxed by a learned potential and then loosely by DFT, which in a few left the potential's cell as it was.", "In our tests the cohesive energies of 22 transition metals missed by 0.4 eV per atom on average, and a compound carries its elements' errors in proportion.", "The states at the Fermi level are averaged over about 0.1 eV.", "r²SCAN puts Eu's filled 4f levels too high, which narrows the gap of a compound of divalent Eu or closes it, and its volume can be 5% too small.", "r²SCAN can choose the wrong magnetic order in a metal."], "caution": "Some of these results are doubtful; see the notes after them.", "values": {"formation_energy_eV_per_atom": -0.768, "energy_above_hull_meV_per_atom": 0, "cohesive_energy_eV_per_atom": 3.76, "band_gap_eV": 0.0, "states_at_fermi_level_per_eV_per_atom": 0.65, "unenhanced_sommerfeld_coefficient_mJ_per_K2_per_mol_of_atoms": 1.52, "density_g_per_cm3": 8.69, "volume_Å3_per_atom": 24.13, "magnetic_order": "ferromagnetic", "kind_of_order_is_decided_in_this_method": true, "net_moment_μB_per_formula_unit": 14.16, "dimensions_of_bonding": 3, "is_polar": false, "nearest_neighbours_Å": {"Pd–Pd": 2.72, "Pd–In": 2.75, "Eu–Pd": 3.11}, "neighbours": {"Eu": "6 Pd at 3.11 to 3.27 Å, 4 In at 3.46 to 3.52 Å and 5 Eu at 3.76 to 3.84 Å", "Pd": "2 Pd at 2.72 and 3.21 Å, 2 In at 2.75 and 2.76 Å and 6 Eu at 3.11 to 3.27 Å", "In": "4 Pd (2 at 2.75 and 2 at 2.76 Å) and 8 Eu at 3.46 to 3.52 Å [distorted icosahedron]"}, "lowest_mixture_of_other_formulas": [{"formula": "EuPdIn", "space_group": "Pnma", "share_of_atoms": 0.6, "formation_energy_eV_per_atom": -0.781, "structure_is_from": "the Materials Project"}, {"formula": "EuPd", "space_group": "Cmcm", "share_of_atoms": 0.4, "formation_energy_eV_per_atom": -0.709, "structure_is_from": "the Materials Project"}], "energy_above_that_mixture_meV_per_atom": -16}, "structure": {"cell": {"a": 10.294, "b": 5.865, "c": 8.267, "beta": 104.8}, "sites": [["Eu", "8f", 0.1475, 0.1462, 0.1475], ["Pd", "8f", 0.1352, 0.363, 0.5024], ["In", "4e", 0, 0.65, 0.25]], "relaxed_in": "r²SCAN", "before_relaxation": {"source": "a calculated one from the Materials Project", "space_group": "C2/c", "cell": {"a": 10.3, "b": 5.884, "c": 8.288, "beta": 104.75}, "sites": [["Eu", "8f", 0.1476, 0.1455, 0.1476], ["Pd", "8f", 0.1352, 0.3632, 0.5027], ["In", "4e", 0, 0.6492, 0.25]]}}, "notes_on_the_results": {"notes": ["The formation energy is relative to distorted bcc Eu (antiferromagnetic in r²SCAN), fcc Pd (ferromagnetic in r²SCAN, unlike the real metal; the moments lower it by about 10 meV per atom) and tetragonal In.", "Learned potentials relaxed some other structures of this formula and put them higher, and DFT didn't calculate them, so one may still be lower. The nearest is in space group P4/mbm, and is estimated to lie about 35 meV per atom higher.", "The relaxed crystal is itself among the listed phases, one from the Materials Project, and the Materials Project or the COD lists a sample in its space group."]}, "run_times": {"relaxation_and_ground_state": ["r²SCAN single point (10 atoms, 48 k-points, spin-polarised): 21 s on 4 vCPUs (AMD EPYC).", "r²SCAN single point, 15 runs (spin-polarised): from 10 s (10 atoms, 200 k-points, light settings) to 91 s (40 atoms, 64 k-points, light settings) on 16 vCPUs (AMD EPYC), summing to 8.1 min.", "r²SCAN relaxation, 2 runs (spin-polarised): 29 s (10 atoms, 192 k-points, 5 steps) and 70 s (20 atoms, 200 k-points, 4 steps) on 16 vCPUs (AMD EPYC).", "r²SCAN single point with band energies (10 atoms, 400 k-points, bands at 268 k-points, spin-polarised): 72 s on 16 vCPUs (AMD EPYC).", "Together these used 2.9 vCPU-hours."]}}